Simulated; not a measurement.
{"formula": "BaCu2F8", "space_group": "C2", "property": "refractive index and optical absorption", "method": {"name": "r²SCAN by independent particles, moved to HSE06's gap, without excitons, local fields, phonons or spin–orbit coupling", "program": "dft"}, "notes": ["The onsets share the error of HSE06's gap. In our one test on a compound with trivalent Cu, Ag or Au, the mixed-valent AgO, HSE06's gap was a few tenths of an eV narrower than the measured one, though it often overstates other metals' gaps between d levels.", "Coordinates of k are in the reciprocal axes of the conventional cell.", "The remaining notes are on the crystal's structure and ground state.", "In our tests on oxides and fluorides of Cu or Ag that is beyond divalent, the gap in r²SCAN was typically 45 to 65% narrower than HSE06's, which may itself be too wide."], "caution": "Some of these results are doubtful; see the notes after them.", "values": {"refractive_index_at_long_wavelengths": 1.73, "electronic_permittivity": 2.98, "refractive_index_at_589_nm": 1.81, "refractive_index_at_589_nm_by_polarisation": {"along a": 1.75, "along b": 1.77, "perpendicular to the ab plane": 1.92}, "birefringence_at_long_wavelengths": 0.12, "birefringence_at_589_nm": 0.164, "abbe_number": 9.4, "onset_of_direct_absorption_at_1_per_μm_eV": 3.55, "onset_above_band_gap_eV": 0.13, "onset_of_direct_absorption_at_10_per_μm_eV": 3.55, "direct_absorption_at_589_nm_per_μm": 0, "efficiency_of_an_ideal_solar_cell_0.5_μm_thick_by_direct_absorption_percent": 1.0}, "structure": {"cell": {"a": 12.422, "b": 5.166, "c": 5.544, "beta": 112.14}, "sites": [["Ba", "2a", 0, 0, 0], ["Cu", "4c", 0.2479, 0.0694, 0.7447], ["F", "4c", 0.1072, 0.1801, 0.6924], ["F", "4c", 0.1096, 0.4564, 0.1944], ["F", "4c", 0.1922, 0.9054, 0.4419], ["F", "4c", 0.1947, 0.7482, 0.9613]], "relaxed_in": "r²SCAN", "starting_structure": "a calculated one from the Alexandria database"}, "ground_state": {"method": "r²SCAN", "program": "dft", "energy_above_hull_meV_per_atom": 64, "magnetic_order": "none"}, "notes_on_the_results": {"notes": ["The shift to HSE06's gap, of 2.19 eV, is probably set by d or f levels. It would then be false for the other transitions, and this spectrum far from the real one.", "Every transition is moved up by 2.19 eV, which makes the least direct gap 3.55 eV, as in HSE06. The band gap in HSE06 is 3.42 eV, and without phonons nothing is absorbed between the two.", "The transition across r²SCAN's least direct gap, at a point near k = (0.6, 0.15, 0.22), is weak: its Kane energy 2|p|²/m is 0.13 eV, as a mean over polarisations. No transition at that point up to 3.0 eV higher has a mean Kane energy of 1 eV. But absorption is strong just above that gap, so the transition across the least direct gap doesn't describe the edge.", "Up to 11 eV, the mean ε₂, smoothed, has peaks of 5.6 at 3.7 eV, 2.9 at 5.8 eV, 3.2 at 6.8 eV and 2.4 at 7.7 eV.", "The shift exceeds the gap that it corrects, so the strength of the absorption near the edge is uncertain.", "If this gap lies between the filled and the empty d levels of Cu, HSE06 may overstate it, since in pyrite it sets such levels over 1 eV farther apart than GW does (Zhang and Jiang, 2021, Front. Chem. 9, 747972). The onsets would then be too high, and the index too low.", "In hindsight, the test on AgO probably shows no error of HSE06's."], "on_the_method": {"known_error": "In our test on pyrite, in which so large a shift was set by d levels, this method put the edge of absorption over 1 eV too high."}}, "run_times": {"this_property": ["HSE06 single point with band energies (11 atoms, 100 k-points, bands at 7 k-points): 39 s on 16 vCPUs (AMD EPYC).", "r²SCAN single point with independent-particle optics, 2 runs (11 atoms, 96 k-points): 19 s (1 k-point for the optics, 20 empty bands) and 5.3 min (41 empty bands) on 4 vCPUs (AMD EPYC).", "Together these used 33 vCPU-minutes."]}}